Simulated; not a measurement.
{"formula": "BiVO4", "space_group": "I4_1/a", "property": "point defect", "of": {"defect": "interstitial O"}, "method": {"name": "r²SCAN supercell at one k-point, searched from several starting structures in PBEsol, relaxed in VASP, given its energies by single points in our DFT code, corrected for its size, and set against HSE06's band edges", "program": "VASP 6.6.1 for the supercells' structures, with our DFT code for their energies, our DFT code for the band edges and the permittivity, and pydefect 0.10.1 for the correction", "known_error": "This sort of defect wasn't checked systematically, but donors' levels deeper than 0.1 eV were 0.4 eV from measured ones on average, and anion vacancies' 0.6 eV; formation energies were 0.5 eV off for Schottky and Frenkel pairs, nearly all in halides, and a like calculation of neutral oxygen vacancies was 0.8 eV off. All those tests but the oxygen vacancies' had VASP's energies for the supercells, and not our DFT code's. The cells weren't relaxed again in our DFT code, which would usually change the energies only slightly. A capture's relaxation and emission peak are more sensitive to that."}, "notes": ["Charges from +4 to −2 were calculated, in a supercell of 60 atoms whose images lie 10.0 Å apart. There, at one mean-value k-point, away from Γ, VASP relaxed 25 defect structures with PBEsol, and then, with r²SCAN, the best at each charge that the defect held. A relaxation stops, often at its first step in the second functional, once it is predicted to gain under 4 meV more in the first or 8 meV in the second, and that gain is counted. One that runs out of steps may have up to 50 meV left. The size correction (after Kumagai and Oba) uses a static permittivity of 67 to 90 by axis.", "The remaining notes are on the crystal's structure and ground state.", "With spin–orbit coupling a gap in r²SCAN is usually too narrow, so it needn't be nearer the real one than the gap without."], "structure": {"origin_choice": 2, "cell": {"a": 5.121, "c": 11.621}, "sites": [["Bi", "4a", 0, 0.25, 0.125], ["V", "4b", 0, 0.25, 0.625], ["O", "16f", 0.1391, 0.0011, 0.7037]], "relaxed_in": "r²SCAN", "starting_structure": "a measured one from the Crystallography Open Database"}, "values": {"host_band_gap_eV": 3.29, "stable_charges": null, "transition_levels": [{"charges": "+2/0", "above_valence_band_eV": 0.83, "below_conduction_band_eV": 2.46}, {"charges": "0/-2", "above_valence_band_eV": 1.57, "below_conduction_band_eV": 1.72}], "formation_energy_with_fermi_level_at_valence_band_top_eV": {"+2": 1.01, "+1": 2.05, "0": 2.67, "-1": 4.7, "-2": 5.8}, "formation_energy_with_fermi_level_in_mid_gap_eV": 2.52, "growth_for_these_energies": {"favours_the_defect": "most", "chemical_potentials_from_elements_at_0_K_eV": {"O": -1.1}, "in_equilibrium_with": ["O₂ gas at 1000 K and 1 bar"]}, "opposite_growth": {"chemical_potentials_from_elements_at_0_K_eV": {"O": -2.37}, "in_equilibrium_with": ["elemental Bi", "solid V₅O₉"], "adds_to_formation_energy_eV": 1.27}, "unpaired_electrons": {"+2": 2, "0": 0, "-2": 0}, "capture_of_a_carrier": {"charge_before": -1, "captures": "hole", "zero_phonon_line_eV": 2.03, "relaxation_energy_eV": null, "mean_phonon_energy_meV": null, "huang_rhys_factor": null, "classical_barrier_to_nonradiative_capture_eV": null, "emission_peak_if_radiative_eV": null, "emission_width_at_300_K_eV": null}}, "ground_state": {"method": "r²SCAN", "program": "our DFT code", "energy_above_hull_meV_per_atom": 0, "magnetic_order": "none"}, "notes_on_the_results": {"notes": ["Aligned by the mean electrostatic potential, HSE06's valence-band top lies 0.46 eV below r²SCAN's, and its conduction-band bottom 0.42 eV above r²SCAN's, whose gap is 2.41 eV with the supercell's settings. These values leave out spin–orbit coupling, which narrows the ground state's gap by 0.14 eV. Unless it is said below, a deep level stays put while those edges move, so its depth changes by that edge's shift.", "The formation energies and levels are from single points in our DFT code with r²SCAN, at the same k-point, on the structures that VASP relaxed: the perfect cell's and the defect's at charges of +4, +2, +1, 0, −1 and −2, and also as the trapped hole distorts it. The elements' energies are our DFT code's too, as the chemical potentials are. The structures, the spins, the orbitals that decide which states count and the relaxation that follows a capture are VASP's. So are r²SCAN's own gap and band edges above. Any other structure's energy is VASP's, plus the two codes' difference at the nearest of those charges.", "The level (+2/0) takes more than one electron at once (negative U), and there the charge +1 lies 0.21 eV higher. The level (0/−2) takes more than one electron at once (negative U), and there the charge −1 lies 0.46 eV higher.", "At a charge of −2, it has 2 V at 2.01 Å, 1 Bi at 2.29 Å and 3 O at 2.36 to 2.41 Å. At a charge of 0, it has 1 O at 1.49 Å. At a charge of +2, with two unpaired electrons and 74% of the atoms' spin on two O, it has 1 O at 1.25 Å, and one V atom has moved 1.0 Å away from it.", "At a charge of +4 it or the atoms near it can rearrange, but the best such structure that was found seems to miss being stable by 0.45 eV (which isn't settled) where it comes nearest: it has 1 O at 1.31 Å, and one V atom has moved 0.8 Å away from it.", "From its element at 0 K, whatever else that would form, it costs 1.10 eV less.", "At a charge of −1 the defect can capture a hole from the valence-band top, which frees 2.03 eV. The energy that the atoms then give to phonons is uncertain, since before they move the captured carrier may lie partly in a band, so it isn't given, and nor is what follows from it. Any error in HSE06's gap passes into these energies. This capture is at the level (0/−1), 2.03 eV above the valence-band top and 1.26 eV below the conduction-band bottom. That isn't among the levels above, since the state at a charge of −1 seems to miss being stable by 0.46 eV (which isn't settled) where it comes nearest. In that state, with one unpaired electron and 81% of the atoms' spin on two O, it has 2 V at 1.89 to 2.13 Å and 1 O at 2.03 Å, and one O atom has moved 0.7 Å away from it.", "This method gives each carrier all of its band edge's move from r²SCAN to HSE06, or none of it, though a carrier may really take a part. Carriers that several atoms near the defect share are given none, which may leave the calculated state too low at a charge of +4 and +2. Carriers in a wide orbital are given all of it, which raises the calculated state by 0.9 eV at a charge of +4, and may be too much. So the energy at a charge of +4 turns on that, and isn't settled. That leaves the list of stable charges unsettled.", "These numbers aren't settled, and are only for information. The charges that came out stable are +2, 0 and −2. With the Fermi level at the valence-band top, the formation energy came out at 1.46 eV at a charge of +4.", "O₂ is taken as no richer than at 1000 K and 1 bar, and all else is at 0 K. With the Fermi level less than 0.39 eV below the conduction-band bottom its energy is below zero, so it would form until it had pushed the Fermi level back.", "Each charge's spin was chosen in PBEsol, at a k-point that splits degenerate levels, so a higher one may be the true one. Only its likeliest places were calculated, so a lower one may have been missed. Only the nearest neighbours are listed, so longer bonds may be left out. In such a compound of Bi and V, HSE06's gap may be too wide as well as too narrow, and the levels' depths err with it. The edges' error also passes into the formation energies of charged states, and of those with a shallow or localised carrier.", "The remaining notes are on the crystal's structure and ground state.", "The crystal's relaxation began in space group C2/c with 12 atoms in the primitive cell, and ended within 0.03 Å of the higher symmetry of space group I4_1/a.", "Without spin–orbit coupling, a wide gap in r²SCAN of an oxide of Bi is typically within about 10% of the measured edge of absorption."]}, "run_times": {"this_property": ["Our DFT code, r²SCAN single point, 9 runs: from 6 s (12 atoms, 75 k-points) to 55 s (60 atoms, 1 k-point) on 4 vCPUs, summing to 5.1 min.", "Our DFT code, HSE06 single point with band energies (12 atoms, 75 k-points, bands at 5 k-points): 73 s on 16 vCPUs (AMD EPYC).", "Our DFT code, r²SCAN single point with band energies, 2 runs (12 atoms, 128 k-points): 7 s (bands at 4 k-points) and 25 s (bands at 15 k-points) on 4 vCPUs.", "Our DFT code, r²SCAN DFPT Γ-point phonons, permittivity and Born charges with their ground state (12 atoms, 128 k-points, further k-points of its own for the field's response): 29 s on 16 vCPUs (AMD EPYC).", "Our DFT code, r²SCAN DFPT Γ-point phonons with their ground state (12 atoms, 432 k-points): 52 s on 16 vCPUs (Intel Xeon).", "pydefect, finite-size charge corrections, 37 runs: 2 to 4 s each on 4 vCPUs, summing to 90 s.", "Its runs, timed or not, include those on the perfect crystal, and any on an element, but not those behind its hull of competing phases."]}}